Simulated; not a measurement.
{"subject": "Diffusion of one Ir adatom on two layers of pseudomorphic Ru on Ir(111)", "series": ["Adatoms on two layers of pseudomorphic Ru on Ir(111), in which the adatom changes", "Ir adatoms on Ir(111), with a pseudomorphic cap beneath them, in which the cap changes"], "substrate": "The cell has Ir₄₈Ru₃₂ and one adatom, in 10.84 × 10.84 Å at 60°, and is 24.4 Å high. It was cut from the fcc crystal (a = 3.834 Å in r²SCAN+rVV10), with close-packed rows along x, and its lowest 32 atoms are held. The added element's arrangement is a chosen model, begun on the sites that continue the metal's own stacking, and wasn't compared with others, such as mixed, clustered or misfitted ones. The clean slab was relaxed in each semilocal method, also from one random shake, which found nothing lower by over 0.02 eV. No other reconstruction was tried, whatever the real face does.", "method": {"r²SCAN+rVV10": "Plane-wave PAW in the DFT code, with a cutoff of 570 eV (the middle of a smooth one), 3 × 3 k-points centred on Γ, Gaussian smearing of 0.15 eV extrapolated to zero, and a dipole correction. Spin is collinear, with a free moment. Each site and saddle is converged to 0.03 eV/Å on DFT's own forces, and each saddle's DFT curvature along its path is negative or nearly zero, unless a doubt says otherwise. Forces had an SCF tolerance of 1e-6 eV an atom, which is looser than the default. Each energy had the default, and the program's search for lower electronic states.", "PBEsol": "Converged in the same way at its own lattice constant (-0.1%), with a cutoff of 420 eV. Its points began at r²SCAN+rVV10's, and it had no search of its own for other sites or paths.", "RPBE": "Converged in the same way at its own lattice constant (+1.4%), with a cutoff of 420 eV. Its points began at r²SCAN+rVV10's, and it had no search of its own for other sites or paths.", "search": "The learned potential PET-MAD-S v1.6.0, corrected to this case's 12 r²SCAN+rVV10 points, proposed the structures. From 6 unlike places it found 2 sites and traced 2 paths between sites, and 1 exchange with one surface atom, of which DFT followed the lowest if it came within about 0.6 eV of the hops. Every energy here is DFT's, but which sites a saddle joins, and the stability of each point in other directions, rest on that corrected potential. An exchange that DFT didn't follow can still end far below the adatom's lowest site.", "left_out": "The energies have no zero-point or thermal part, and no spin–orbit coupling. The cell is neutral, and the surface has no defects but those named."}, "known_errors": ["No measurement on a strained, capped, alloyed or partly covered metal was compared. Against 87 measured barriers on flat faces, mostly of metals, r²SCAN+rVV10's median error is 26% (0.08 eV), more often too high than too low, which misses our mark of 20%. Between cases that share an adatom or a substrate and differ by over 0.1 eV, it has the right order in 169 of 186 pairs, with a mean error of 47% of the mean difference. The measurements have errors too, and those of different laboratories sometimes differ severalfold. On the 67 that all three have, the median errors are 25% in r²SCAN+rVV10, 26% in PBEsol and 19% in RPBE.", "Against 26 measured adsorption energies of metal atoms, nearly all on metals, r²SCAN+rVV10's median error is 26% (0.53 eV; always guessing the measured median gives 15%), and it binds too strongly in 21. That misses our mark of 10%.", "A harder search from other starts, begun on another potential, was made for 24 random cases of this sort. It changed none of 31 barriers by over 0.03 eV, and 2 more had a value in only one of the searches. Rearranged structures are only met by chance, and it met one over 0.1 eV below the usual search's lowest in 1 of those cases. In one its lowest site was 1.6 eV (20%) higher.", "In 15 random cases on flat metals, two more layers with a finer k-mesh and more vacuum changed barriers by a mean of 0.01 eV (2% of their mean size) and at most 0.03 eV, and adsorption energies by a mean of 0.04 eV (1% or less of their mean size) and at most 0.14 eV. In 1 case the larger cell gave no barrier. In one more the two cells' lowest sites were unlike structures, 2.8 eV apart.", "In 11 random cases on flat metals, a wider cell changed barriers by a mean of 0.01 eV (3% of their mean size) and at most 0.07 eV, and adsorption energies by a mean of 0.04 eV (1% of their mean size) and at most 0.11 eV. In one more the two cells' lowest sites were unlike structures, 1.1 eV apart."], "meanings": "An adsorption energy is from the clean slab and the free atom, and is negative where the atom binds. A barrier for hopping is the highest saddle on the lowest route that was found from the adatom's lowest site to a copy of it, less that site's energy. A structure counts as rearranged, and not as a site, if an atom of the slab has left its place, or if the adatom lies over 2 Å below where it would touch the slab from above (by covalent radii).", "doubts": ["Some of these results are doubtful; see the notes after them."], "energies_eV": {"barrier for hopping, in the easiest direction": {"r²SCAN+rVV10": 0.654, "PBEsol": 0.631, "RPBE": 0.577}, "adsorption energy": {"r²SCAN+rVV10": -6.401, "PBEsol": -7.138, "RPBE": -5.653}}, "agreement_between_methods": ["The barrier for hopping spans 0.077 eV among these 3 methods, or 12% of their mean size.", "The adsorption energy spans 1.485 eV among these 3 methods, or 23% of their mean size.", "They agree on the sign of each energy that more than one of them gives."], "rates_per_second": {"about": "At 25, 100, 250 and 400 °C, for crossing one copy of that saddle from the site that its barrier counts from, by transition-state theory with no tunnelling or recrossing. Every method takes r²SCAN+rVV10's prefactors, which treat the adatom alone, on a held slab, as a quantum harmonic oscillator. The prefactors haven't been checked against measurements, and an error of 0.1 eV in a barrier changes a rate 49-fold at 25 °C and 5.6-fold at 400 °C.", "hopping, in the easiest direction": {"prefactor": "2.7e12, 2.7e12, 2.6e12, 2.6e12 (from vibrations of 2.8, 2.8 and 4.7 THz at the site, and 3.1 and 4.6 THz across the saddle)", "r²SCAN+rVV10": "2.3e1, 3.9e3, 1.3e6, 3.4e7", "PBEsol": "5.7e1, 8.0e3, 2.2e6, 5.0e7", "RPBE": "4.7e2, 4.3e4, 7.3e6, 1.3e8", "fastest_over_slowest": "20, 11, 5.5, 3.8"}}, "routes_in_r²SCAN+rVV10": {"barrier for hopping, in the easiest direction": "Routes of this height span the whole plane. On the corrected potential one of them has 2 moves, of 1.6 and 1.6 Å, and advances by (-1.4, -2.4) Å."}, "sites_and_saddles_in_r²SCAN+rVV10": {"lowest site": {"place": "an hcp hollow (above an atom of the second layer)", "nearest_neighbours_A": "3 Ru at 2.41", "height_over_the_clean_slab's_outermost_atom_A": 1.72, "most_displaced_atom_of_the_slab": "Ru, by 0.19 Å", "adatom's_Bader_charge_e": -0.37, "adatom's_Hirshfeld_moment_muB": 0.0, "change_in_the_work_function_eV": -0.23, "atoms_around_the_adatom_A": "Ir 0.00 0.00 0.00; Ru 1.51 0.87 -1.66; Ru -1.51 0.87 -1.66; Ru 0.00 -1.75 -1.66; Ru -2.74 -1.58 -1.71; Ru 0.00 3.16 -1.71; Ru 2.74 -1.58 -1.71; Ru 0.00 0.00 -3.79"}, "saddle of the hop": {"energy_over_the_lowest_site_eV": 0.654, "place": "0.3 Å from a bridge", "nearest_neighbours_A": "2 Ru at 2.36, 1 Ru at 2.70", "height_over_the_clean_slab's_outermost_atom_A": 1.81, "most_displaced_atom_of_the_slab": "Ru, by 0.21 Å", "adatom's_Bader_charge_e": -0.38, "adatom's_Hirshfeld_moment_muB": 0.62, "cell's_moment_muB": 0.82, "change_in_the_work_function_eV": -0.2, "adatom's_rough_share_of_the_motion_along_the_path": 0.82, "atoms_around_the_adatom_A": "Ir 0.00 0.00 0.00; Ru 1.00 -1.22 -1.76; Ru -0.56 1.48 -1.76; Ru -1.82 -1.05 -1.71; Ru 2.31 1.33 -1.77; Ru -0.43 -3.41 -1.80; Ru -3.17 1.34 -1.80; Ru 0.93 0.54 -3.87"}, "other site 1": {"energy_over_the_lowest_site_eV": 0.446, "place": "an fcc hollow (above no atom of the second layer)", "nearest_neighbours_A": "3 Ru at 2.38", "height_over_the_clean_slab's_outermost_atom_A": 1.68, "most_displaced_atom_of_the_slab": "Ru, by 0.25 Å", "adatom's_Bader_charge_e": -0.37, "adatom's_Hirshfeld_moment_muB": 0.0, "change_in_the_work_function_eV": -0.12, "atoms_around_the_adatom_A": "Ir 0.00 0.00 0.00; Ru 1.55 -0.90 -1.57; Ru 0.00 1.79 -1.57; Ru -1.55 -0.90 -1.57; Ru 0.00 -3.16 -1.67; Ru -2.74 1.58 -1.67; Ru 2.74 1.58 -1.67; Ru 0.00 -1.55 -3.71; Ru -1.35 0.78 -3.71; Ru 1.35 0.78 -3.71"}}, "clean_surface": {"work_function_eV": {"r²SCAN+rVV10": 4.96, "PBEsol": 4.99, "RPBE": 4.68}, "top_layer's_d_band_centre_from_the_Fermi_level_eV": {"r²SCAN+rVV10": {"Ru": -1.55}}}, "free_atom": {"moment_muB": {"r²SCAN+rVV10": 3.0, "PBEsol": 3.0, "RPBE": 3.0}}, "notes_on_the_results": {"doubts": ["For the other site 1, the program warned in r²SCAN+rVV10 that it couldn't confirm the electronic state as the lowest."]}, "run_times": ["r²SCAN+rVV10 relaxation of a bulk metal in the DFT code (1 atoms): 12 s on 8 vCPUs (AMD EPYC).", "r²SCAN+rVV10 relaxation of a clean slab (80 atoms): 1,291 s on 16 vCPUs (AMD EPYC).", "search for sites and paths on the learned potential PET-MAD-S v1.6.0 (81 atoms): 265 s on 8 vCPUs (AMD EPYC).", "r²SCAN+rVV10 single points that steer the search in the DFT code, 2 runs (81 atoms): 492 to 668 s each on 16 vCPUs (AMD EPYC, Intel Xeon).", "search for sites and paths on the learned potential PET-MAD-S v1.6.0, corrected to the DFT points so far, 2 runs (81 atoms): 154 to 224 s each on 8 vCPUs (AMD EPYC).", "r²SCAN+rVV10 points that settle a minimum, and its search for lower states, in the DFT code, 2 runs (81 atoms): 3,688 to 3,693 s each on 16 vCPUs (Intel Xeon).", "r²SCAN+rVV10 points that settle a saddle, and its search for lower states, in the DFT code (81 atoms): 3,171 s on 16 vCPUs (Intel Xeon).", "r²SCAN+rVV10 single point of a clean slab, with the search for lower states, in the DFT code (80 atoms): 4,063 s on 16 vCPUs (Intel Xeon).", "r²SCAN+rVV10 states of a free atom in the DFT code (1 atoms): 242 s on 8 vCPUs (AMD EPYC).", "r²SCAN+rVV10 single points for the adatom's vibrations in the DFT code, 2 runs (81 atoms): 279 to 1,283 s each on 16 vCPUs (AMD EPYC, Intel Xeon).", "PBEsol relaxation of a bulk metal in the DFT code (1 atoms): 8 s on 8 vCPUs (AMD EPYC).", "PBEsol relaxation of a clean slab, 2 runs (80 atoms): 29 to 269 s each on 16 vCPUs (AMD EPYC).", "PBEsol single point of a clean slab, with the search for lower states, in the DFT code (80 atoms): 365 s on 16 vCPUs (Intel Xeon).", "PBEsol states of a free atom in the DFT code (1 atoms): 30 s on 8 vCPUs (AMD EPYC).", "PBEsol points that settle a minimum, and its search for lower states, in the DFT code (81 atoms): 396 s on 16 vCPUs (Intel Xeon).", "PBEsol points that settle a saddle, and its search for lower states, in the DFT code (81 atoms): 536 s on 16 vCPUs (AMD EPYC).", "RPBE relaxation of a bulk metal in the DFT code (1 atoms): 9 s on 8 vCPUs (AMD EPYC).", "RPBE relaxation of a clean slab, 2 runs (80 atoms): 22 to 289 s each on 16 vCPUs (AMD EPYC).", "RPBE single point of a clean slab, with the search for lower states, in the DFT code (80 atoms): 307 s on 16 vCPUs (AMD EPYC).", "RPBE states of a free atom in the DFT code (1 atoms): 49 s on 8 vCPUs (AMD EPYC).", "RPBE points that settle a minimum, and its search for lower states, in the DFT code (81 atoms): 753 s on 16 vCPUs (Intel Xeon).", "RPBE points that settle a saddle, and its search for lower states, in the DFT code (81 atoms): 670 s on 16 vCPUs (Intel Xeon)."]}